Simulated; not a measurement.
{"material": "A free film of polar orthorhombic (Pca2₁) HfO2 with (001) faces, 6 layers of cations thick, at its crystal's own lattice, with 2 × (NH3 taken up) on each face of the cell", "series": ["A free film of polar orthorhombic (Pca2₁) HfO2 with (001) faces, 6 layers of cations thick, at its crystal's own lattice, with both faces ended alike. What changes is the ending.", "A free film of HfO2 with faces that come from the fluorite cube's {100}, 6 layers of cations thick, at its crystal's own lattice, with 2 × (NH3 taken up) on each face of the cell. What changes is the phase and its face.", "A free film of polar orthorhombic (Pca2₁) HfO2 with (001) faces, 6 layers of cations thick, at its crystal's own lattice, with n × (NH3 taken up) on each face of the cell. What changes is the number n.", "A free film of a compound in the phase polar orthorhombic (Pca2₁) with (001) faces, 6 layers of cations thick, at its crystal's own lattice, with 2 × (NH3 taken up) on each face of the cell. What changes is the compound."], "method": "Plane-wave PAW DFT in VASP 6.6.1, with static nuclei and a 600 eV cutoff, on a neutral periodic film of Hf12O24H12N4 with 14 Å of vacuum and a dipole correction. It was cut from the crystal's r²SCAN+rVV10 structure (indexed on a cell of 5.225, 5.015 and 5.038 Å at 90.0°, 90.0° and 90.0°), with a face of 5.015 × 5.225 Å at 90.0°. Energies are on a 2×2 k-mesh that is shifted off Γ. Levels are on a 2×2 one with Γ, which can miss a band's edge, and so are HSE06's energies, as differences from r²SCAN+rVV10's. One-shot HSE06 is HSE06's energy and levels on r²SCAN+rVV10's orbitals, without self-consistency. There is no vibrational energy, substrate or electrode. The learned potential PET-MAD, with an electrostatic term of ours, relaxed 1450 arrangements of a face on 1 cut of the crystal, with the inside held, and then 79 whole films. With its steps, r²SCAN+rVV10 relaxed 6 structures, and this is the lowest. The others ended +0.10, +0.46, +0.46, +0.50 and +0.50 eV from it. One that only DFT keeps may have little or no barrier against leaving its phase. No larger cell was searched, and no other phase unless the film fell into it. Every atom was free, with no symmetry. The other functionals' values are single points on that structure and on its crystal's. By our own marks, a film keeps its phase if at most a twentieth of its middle layers' bonds break, as few are new, and as vectors they lie within 0.35 Å of the crystal's on average. A bond that moves by over 1.2 Å counts as broken.", "known_errors": ["r²SCAN+rVV10's adsorption energies of water, with no vibrations, against 10 heats measured on oxides' powders: 39% off on average (our mark is 25%), and 10 are too large in size; the changes between them are 59% off (mark 50%), and 26 of 33 go the right way. This missed our marks.", "r²SCAN+rVV10's adsorption energies of water and ammonia, with no vibrations, against 6 from thermal desorption off single faces of TiO2 and MgO: 24% off on average (our mark is 25%), and 5 are too large in size; the changes between them are 40% off (mark 50%), and 6 of 6 go the right way. This met our marks.", "r²SCAN+rVV10's surface energies with water, against 7 measured on powders: 62% off on average (our mark is 25%), and 0 are too large in size; the changes between them are 92% off (mark 50%), and 13 of 17 go the right way. This missed our marks.", "The crystals' ionisation energies in HSE06, one-shot or self-consistent, against 9 from photoemission on oxides and GaN: 7% off on average (our mark is 10%), and 3 are too large in size; the changes between them are 71% off (mark 50%), and 24 of 27 go the right way. This missed our marks.", "A search with twice the effort, from another seed, found a lower form, by over 0.02 J/m², in 3 of 34 films with an ending or moved ions that keep their phase. The largest gain was 0.09 J/m², or 8% of their mean surface energy.", "The records give the forms so found, but a film with no such start may have missed as much.", "With hydrogen on the faces, the levels depend on which of several nearly tied arrangements is lowest. In 33 of our first 94 watered films with several forms, those within 0.1 eV of each other differed by over 0.5 eV in the vacuum's step, and by up to 1.9 eV, or 30% of an ionisation energy.", "In PBEsol, Quantum ESPRESSO's energies for each area differ from VASP's by 1.1% on average, in 82 of our bare films.", "On average over the 348 of our bare HfO2 films that had both, one-shot HSE06 differs from self-consistent HSE06 by 0.3% in the energy for each area, +0.05 eV (+0.6%) in the ionisation energy and +0.13 eV (+2.5%) in the gap.", "Another code, our DFT code, with its own PAW files, puts the polar, antipolar and tetragonal crystals' r²SCAN+rVV10 energies over the monoclinic's within 2.1 meV per cation of VASP's, and within 3.5%."], "doubts": ["Some of these results are doubtful; see the notes after them."], "thickness_at_the_crystal's_density_nm": 1.51, "r²SCAN+rVV10_phase": "Of the 42 bonds that its middle has as cut, it has broken 8, and it has made 2 new. As vectors they lie 0.77 Å from the crystal's. The coordination there is 6.8. So it has left its phase, as it was cut. Of the compound's crystals that we calculated, each turned and strained to fit, the nearest to its middle is monoclinic (P2₁/c), with the atoms a root-mean-square 0.02 Å off, and the next is non-polar orthorhombic (Pbcn), at 0.42 Å.", "energies": {"about": "The film's energy over that of its crystal and the gases, for the area of its two faces, so it's their mean. The cell takes up 4 NH3, as free molecules at 0 K.", "excess_energy_J_per_m2": {"r²SCAN+rVV10": 0.566, "r²SCAN": 0.529, "PBEsol": 0.344, "LDA": -0.006, "one-shot HSE06": 0.584, "HSE06": 0.573, "spread_as_percent_of_the_main_value": 104}, "the_compound's_usual_phase": "monoclinic (P2₁/c)", "the_film's_energy_over_that_phase's_crystal_and_the_gases_meV_per_cation": {"r²SCAN+rVV10": 198.9, "r²SCAN": 205.9, "PBEsol": 153.7, "LDA": 47.0, "one-shot HSE06": 231.1, "HSE06": 228.7}, "its_own_crystal's_part_of_that_meV_per_cation": {"r²SCAN+rVV10": 44.8, "r²SCAN": 61.7, "PBEsol": 60.0, "LDA": 48.6, "one-shot HSE06": 71.9, "HSE06": 72.4}, "coverage": "7.63 × (NH3 taken up) per nm²", "energy_of_the_change_from_the_bare_film_eV": {"for": "each (NH3 taken up)", "r²SCAN+rVV10": -1.083, "r²SCAN": -0.851, "PBEsol": -0.943, "LDA": -1.486, "one-shot HSE06": -0.653, "HSE06": -0.656, "methods_agree_on_the_sign": "yes"}}, "r²SCAN+rVV10_stress": {"about": "The film's stress beyond its crystal's, as the mean of its two faces. It's positive where a face would shrink, and x is along the cell's first axis.", "excess_stress_N_per_m": {"xx": -10.25, "yy": -3.77, "xy": 0.01}}, "r²SCAN+rVV10_polarisation": {"the_crystal's_bound_charge_by_formal_charges": "0.91 e on each face of the cell (56 μC/cm²), positive on the bottom"}, "levels_eV": {"the_top's_vacuum_over_the_bottom's": {"r²SCAN+rVV10": -0.01, "r²SCAN": -0.01, "PBEsol": -0.01, "LDA": -0.01, "HSE06": -0.02}, "about_the_edges": "Against the vacuum beside each face. The film's own edges are its last filled and first empty levels, wherever in the film they lie.", "the_film's_own_edges": {"r²SCAN+rVV10": {"top": {"ionisation_energy": 4.33, "electron_affinity": 0.47}, "bottom": {"ionisation_energy": 4.34, "electron_affinity": 0.48}, "gap": 3.86}, "one-shot HSE06": {"top": {"ionisation_energy": 5.07, "electron_affinity": 0.56}, "bottom": {"ionisation_energy": 5.08, "electron_affinity": 0.58}, "gap": 4.51}, "HSE06": {"top": {"ionisation_energy": 4.98, "electron_affinity": 0.57}, "bottom": {"ionisation_energy": 5.0, "electron_affinity": 0.59}, "gap": 4.41}}}, "r²SCAN+rVV10_structure": {"about": "Coordinations are Hoppe's effective ones, with their weighted bond lengths. An anion's charge is Bader's, with its hydrogens'. A face's anions are those down to 1.2 Å under its outer layer of cations.", "space_group_within_0.05_A": "P2_1/c", "its_cut_leaves_two_like_faces": false, "the_crystal": {"coordination": 6.8, "bond_A": 2.131, "bader_charge_e": 2.66, "anions": ["4 O on 3 cations at 2.10 Å, -1.32 e", "4 O on 4 cations at 2.17 Å, -1.34 e"]}, "layers_of_cations_from_the_top": {"coordination": [6.6, 6.8, 6.8, 6.8, 6.8, 6.6], "bond_A": [2.134, 2.108, 2.111, 2.111, 2.108, 2.134], "bader_charge_e": [2.6, 2.64, 2.64, 2.64, 2.64, 2.6]}, "spacings_between_them_A": [2.264, 2.823, 2.288, 2.823, 2.264], "their_changes_from_the_crystal's_percent": [-10.1, 12.1, -9.2, 12.1, -10.1], "each_face's_anions_and_any_foreign_ones_inside": {"top": ["2 NH3 on 1 cation at 2.32 Å, +0.05 e", "2 O on 2 cations at 2.03 Å, -1.29 e", "2 O on 4 cations at 2.19 Å, -1.35 e"], "bottom": ["2 NH3 on 1 cation at 2.32 Å, +0.05 e", "2 O on 2 cations at 2.03 Å, -1.29 e", "2 O on 4 cations at 2.19 Å, -1.35 e"]}, "cell_A": [[5.015, 0.0, 0.0], [0.0, 5.225, 0.0], [0.0, 0.0, 32.0]], "fractional_positions": {"H": "0.1788 0.2844 0.7817; 0.8218 0.7843 0.7817; 0.2178 0.0030 0.7594; 0.7829 0.5029 0.7594; 0.9166 0.1530 0.7552; 0.0840 0.6531 0.7552; 0.4167 0.7850 0.2448; 0.5838 0.2852 0.2448; 0.7177 0.9353 0.2407; 0.2826 0.4352 0.2406; 0.6791 0.6539 0.2183; 0.3216 0.1538 0.2183", "N": "0.1209 0.1737 0.7574; 0.8797 0.6737 0.7574; 0.6210 0.7645 0.2426; 0.3795 0.2645 0.2426", "O": "0.6114 0.1425 0.7260; 0.3891 0.6426 0.7260; 0.0133 0.0561 0.6687; 0.9872 0.5561 0.6687; 0.4943 0.0417 0.6499; 0.5062 0.5417 0.6498; 0.9108 0.9609 0.5914; 0.0896 0.4610 0.5914; 0.4096 0.8096 0.5683; 0.5912 0.3097 0.5682; 0.9933 0.7283 0.5083; 0.0074 0.2283 0.5083; 0.4932 0.2101 0.4917; 0.5074 0.7101 0.4917; 0.9093 0.1286 0.4318; 0.0912 0.6287 0.4317; 0.4108 0.9775 0.4086; 0.5900 0.4776 0.4086; 0.9943 0.8966 0.3501; 0.0063 0.3965 0.3501; 0.5134 0.8822 0.3312; 0.4872 0.3822 0.3312; 0.1116 0.7955 0.2740; 0.8890 0.2956 0.2740", "Hf": "0.3091 0.3078 0.6947; 0.6915 0.8078 0.6947; 0.7949 0.2930 0.6240; 0.2056 0.7930 0.6240; 0.2916 0.4756 0.5358; 0.7090 0.9756 0.5357; 0.2090 0.9628 0.4642; 0.7916 0.4628 0.4642; 0.7056 0.1454 0.3760; 0.2949 0.6454 0.3760; 0.8091 0.6304 0.3053; 0.1915 0.1304 0.3053"}}, "notes_on_the_results": {"doubts": ["The first empty level of the film lies so near the vacuum's that it may be a state of the vacuum.", "This film has left the phase that it was cut from, so its values are those of what it became, and its energy for each area isn't that phase's surface energy. ", "The bare film leaves this phase, so the energy of the change from it includes that, and is only rough. "]}, "run_times": ["a crystal's r²SCAN+rVV10 relaxation in VASP, with steps from PET-MAD, 6 runs (12 atoms): 264 to 519 s each on 8 vCPUs (AMD EPYC).", "a search of the faces with the learned potential PET-MAD, 5 runs (36 to 52 atoms): 380 to 1,026 s each on 16 vCPUs (AMD EPYC, Intel Xeon).", "a film's r²SCAN+rVV10 relaxation in VASP, with steps from PET-MAD, 17 runs (36 to 52 atoms): 498 to 3,518 s each on 16 vCPUs (AMD EPYC, Intel Xeon).", "relaxations with the learned potential PET-MAD, 2 runs (36 to 52 atoms): 51 to 85 s each on 8 vCPUs (AMD EPYC, Intel Xeon).", "a film's single points in VASP, in r²SCAN+rVV10, r²SCAN, PBEsol and the LDA, with Bader's charges by critic2, 2 runs (36 to 52 atoms): 592 to 771 s each on 16 vCPUs (AMD EPYC, Intel Xeon).", "a film's one-shot HSE06 single point in VASP, after one in r²SCAN+rVV10, 2 runs (36 to 52 atoms): 302 to 499 s each on 16 vCPUs (AMD EPYC).", "a film's HSE06 single point in VASP, after one in r²SCAN+rVV10, 2 runs (36 to 52 atoms): 1,267 to 2,762 s each on 32 vCPUs (AMD EPYC, Intel Xeon).", "a crystal's single points in VASP, in r²SCAN+rVV10, r²SCAN, PBEsol and the LDA, with Bader's charges by critic2, 2 runs (12 atoms): 144 to 257 s each on 8 vCPUs (AMD EPYC).", "a crystal's one-shot HSE06 single point in VASP, after one in r²SCAN+rVV10, 3 runs (12 atoms): 109 to 135 s each on 8 vCPUs (AMD EPYC).", "a crystal's HSE06 single point in VASP, after one in r²SCAN+rVV10 (12 atoms): 427 s on 16 vCPUs (AMD EPYC).", "a crystal's HSE06 single point in VASP, after one in r²SCAN+rVV10, 2 runs (12 atoms): 583 to 599 s each on 32 vCPUs (AMD EPYC).", "a crystal's r²SCAN+rVV10 relaxation in VASP, with steps from PET-MAD, 3 runs (12 to 24 atoms): 415 to 482 s each on 16 vCPUs (AMD EPYC).", "a crystal's single points in VASP, in r²SCAN+rVV10, r²SCAN, PBEsol and the LDA, with Bader's charges by critic2 (12 atoms): 176 s on 16 vCPUs (AMD EPYC).", "a film's relaxation in VASP, with steps from PET-MAD, with no result: 3,354 s on 16 vCPUs (Intel Xeon).", "a molecule's r²SCAN+rVV10 relaxation in VASP, and its single points in the other functionals (4 atoms): 344 s on 16 vCPUs (Intel Xeon)."]}